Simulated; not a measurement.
{"formula": "SrYIrO6", "space_group": "P-31c", "property": "orbital make-up of the electronic states", "method": {"name": "r²SCAN, with Löwdin's projections of the states", "program": "our DFT code", "known_error": "In our tests on 61 crystals, our DFT code and VASP agreed within 0.05 eV on a centre and 1 point on a share nine times in ten, but another choice of orbitals often changes a share by 10 to 60% of itself, and typically moves a centre by 0.1 eV, or by 0.3 for an early metal's d and 0.7 for a metal's p."}, "notes": ["Our DFT code projects the states on free atoms' orbitals, made orthogonal by Löwdin's method, and our own script averages over energy, so counts and shares are approximate.", "A shell's centre is the mean energy of the middle 80% of its filled states, over all its element's atoms, and its marks are the means around their 10% and 90% points. Its count includes its share of the bonds, so a formally empty shell has one too.", "What a shell has below the lowest energy that is counted, as in the 2s bands of N, O and F, is left out, so its count can be short.", "Energies are from the Fermi level, and states are counted down to −12 eV. A shell may have gaps between its marks, so its centre is a mean and needn't be a level. Weight in a distant band can pull a mark far out, and the centre too.", "Densities of states are of both spins, and are converged to about 5%, except beside narrow peaks and in dips. Those at the Fermi level are averaged over about 0.1 eV, so beside a steep edge they take in its tail.", "The rest of the states lies in shells that aren't named, such as most elements' outer s, or in no orbital, as between the atoms. Most metals' empty p shells aren't projected on, so their neighbours' counts and shares take in part of that weight.", "The empty d shell of Sr is projected on for the shares, and not for the counts.", "The d shells of Sr and Y are wide enough to take in part of the neighbours' states, so their weight in the filled states and at the Fermi level can be too high.", "These states are calculated without spin–orbit coupling, which would split Ir 5d.", "The remaining notes are on the crystal's structure and ground state.", "Without a U, r²SCAN can turn an insulating oxide or halide with moments into a metal.", "The magnetic orders were compared without spin–orbit coupling, which is strong on Ir, and can change which is lowest.", "r²SCAN can give a metal moments that are too large, or that the real one lacks, and can choose the wrong order."], "caution": "The crystal's structure or ground state is in some doubt; see the notes after the results.", "structure": {"cell": {"a": 5.551, "c": 10.167}, "sites": [["Sr", "2b", 0, 0, 0], ["Y", "2c", "1/3", "2/3", 0.25], ["Ir", "2d", "2/3", "1/3", 0.25], ["O", "12i", 0.0463, 0.3907, 0.644]], "relaxed_in": "r²SCAN", "starting_structure": "a calculated one from the Alexandria database"}, "values": {"filled_shells": {"Y 4d": {"electrons_per_atom": 1.1, "centre_eV": -3.23, "lower_mark_eV": -6.2, "upper_mark_eV": -1.2}, "Ir 5d": {"electrons_per_atom": 5.8, "centre_eV": -5.8, "lower_mark_eV": -6.6, "upper_mark_eV": -1.5}, "O 2p": {"electrons_per_atom": 4.9, "centre_eV": -2.67, "lower_mark_eV": -5.9, "upper_mark_eV": -1.0}}, "states_at_the_fermi_level_per_eV_per_atom": 0.5, "mean_states_per_eV_per_atom_in_ranges_from_the_fermi_level": {"−1.5 to 0 eV": 0.57, "−0.3 to 0 eV": 0.49, "0 to 0.3 eV": 0.37, "0 to 1.5 eV": 0.3}, "shares_at_the_fermi_level_percent": {"O 2p": 61, "Ir 5d": 34, "Y 4d": 1, "Sr 4d": 1, "the rest": 3}, "states_at_the_fermi_level_per_eV_per_atom_of_its_element": {"Sr 4d": 0.055, "Y 4d": 0.06, "Ir 5d": 1.52, "O 2p": 0.46}}, "ground_state": {"method": "r²SCAN", "program": "our DFT code", "energy_above_hull_meV_per_atom": 116, "magnetic_order": "ferromagnetic"}, "notes_on_the_results": {"notes": ["Within 1.5 eV of the Fermi level the density of states, per eV and atom and averaged over about 0.1 eV, is highest (1.51) at the lower end of that range. Within 1.5 eV of the Fermi level it is lowest (0.000) at the upper end of that range.", "The remaining notes are on the crystal's structure and ground state.", "The Ir ions lie on a symmetry axis and, by a rough count from the net moment, may have their d level partly filled. Uniform strains that split it led to no clearly lower state, but no run started from a Jahn–Teller distortion that alternates from ion to ion. So r²SCAN could have missed a gap that needs such a distortion, or an order of the orbitals or charges."]}, "run_times": {"this_property": ["Our DFT code, r²SCAN single point with density of states, 2 runs (18 atoms, 256 k-points, 1,372-point k-mesh for the density of states, spin-polarised): 56 to 57 s each on 16 vCPUs (AMD EPYC).", "Of these, the runs added for the analysis of the shells (methods run: r²SCAN) used 15 vCPU-minutes.", "Of these, the runs added for the analysis of the Fermi level (methods run: r²SCAN) used 15 vCPU-minutes.", "A calculation may also rest on runs that weren't added for it."]}}